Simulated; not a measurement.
{"material": "W(110) on MgO(001) (rock salt structure)", "family": "metal films on oxides and halides", "design": {"metal": "W(110)", "substrate": "MgO(001)"}, "interface": "W(110) on MgO(001) (rock salt structure)", "metal_structure": "bcc", "model": "A clean film on a clean face, at 0 K. It is strained to a common cell with at least six of its atoms to a layer, and never to a smaller one or a multiple of that, even where the two lattices match, so it usually meets the face at many different sites. The work of adhesion is the work to part them, or twice the metal's surface energy if that is less. The contact angle follows from it by the Young–Dupré equation.", "method": "r²SCAN+rVV10 with PAW at 450 eV, in the DFT code. The learned potential PET-MAD searched for the face's reconstruction and the film's placing, and DFT relaxed the lowest that it found, with the ceramic's lower half held and the film's outer layers rigid. There is no dipole correction. Each material's crystal and surface energy, and an insulator's band edges, were calculated once beforehand, and aren't among this design's timed runs.", "check_against_measurements": {"summary": "The work of adhesion was compared with published wetting, mostly read at second hand (Harding 1970, Ogino 1973, Li 1992, Gladkikh 2015, and others). Nearly all is of liquid drops, whose works were divided by 0.78, the median ratio of the liquids' measured tensions to the calculated surface energies. On 46 pairs, changes were 0.73 J/m² off, against 0.84 for predicting none, but changes of substrate alone were no better than predicting none, and Fe, Co and Ni on silica came out about 1 J/m² too low. So the least change is supported only for a change of metal. A single contact angle, fitted to all pairs, does better, at 0.60. Pairs that reacted in the laboratory were left out, though some are allowed here, such as Ti on MgO. The angle was not scored, and the height and the barrier are unchecked. Three pairs that were found later, on Y₂O₃ and BaTiO₃, were missed by 0.4 to 0.6 J/m², and leave those figures nearly as they are. Only 16 of the listed crystals were compared, so the rest are unchecked, as are films of Sb, Bi and compounds.", "properties": {"work of adhesion": {"bar": "missed, with an error in a change of 0.73 J/m² where at most 0.45 was allowed, and 73% of signs right where 80% were needed", "least_change_taken_as_resolved": "0.8 J/m²"}}, "failed": {"a work of adhesion's change between two substrates": "an error in a change of 0.68 J/m², against a bar of 0.45 and 0.60 for predicting no change"}}, "work_of_adhesion_J_per_m2": 0.89, "work_to_part_J_per_m2": 0.89, "work_to_part_before_sides_relax_J_per_m2": 1.19, "work_to_part_by_PET_MAD_J_per_m2": 0.51, "contact_angle_degrees": 140, "metal_surface_energy_J_per_m2": 3.91, "ceramic_surface_energy_mean_of_both_faces_J_per_m2": 1.26, "first_layer_above_highest_ceramic_atom_angstrom": 2.53, "first_layer_to_nearest_ceramic_atom": {"W–O": {"least_angstrom": 2.3, "mean_angstrom": 3.02}, "W–Mg": {"least_angstrom": 2.97, "mean_angstrom": 3.08}}, "in_the_top_angstrom_of_a_cell_of_the_bare_face": "1 O and 1 Mg", "area_angstrom2": 88.0, "film_principal_strains": [0.0304, 0.0071], "angle_as_laid_between_film_shortest_in_plane_bond_and_face_shortest_repeat_degrees": 26.6, "k_mesh": [3, 3, 1], "electron_barrier_with_HSE06_edges_eV": 3.25, "ceramic_HSE06_gap_on_its_mesh_eV": 6.61, "barrier_range_over_the_middle_atoms_eV": 0.47, "barrier_definition": "The bulk's HSE06 conduction edge, lined up on the electrostatic potential at the slab's middle atoms, less the slab's r²SCAN+rVV10 Fermi level. The range is the span of those atoms' line-ups. That span is between single sites of a thin, relaxed slab, and isn't the mean's error. In 173 test designs the innermost atoms alone moved the mean by at most about 0.25 eV.", "bulk_HSE06_and_r2SCAN_edges_seconds_on_16_CPUs": 3, "structure_relaxed_by_PET_MAD": {"cell_angstrom": [[-5.933, 5.933, 0.0], [-8.899, -5.933, 0.0], [0.0, 0.0, 26.855]], "elements": ["O", "O", "O", "O", "O", "O", "O", "O", "O", "O", "Mg", "Mg", "Mg", "Mg", "Mg", "Mg", "Mg", "Mg", "Mg", "Mg", "O", "O", "O", "O", "O", "O", "O", "O", "O", "O", "Mg", "Mg", "Mg", "Mg", "Mg", "Mg", "Mg", "Mg", "Mg", "Mg", "O", "O", "O", "O", "O", "O", "O", "O", "O", "O", "Mg", "Mg", "Mg", "Mg", "Mg", "Mg", "Mg", "Mg", "Mg", "Mg", "O", "O", "O", "O", "O", "O", "O", "O", "O", "O", "Mg", "Mg", "Mg", "Mg", "Mg", "Mg", "Mg", "Mg", "Mg", "Mg", "W", "W", "W", "W", "W", "W", "W", "W", "W", "W", "W", "W", "W", "W", "W", "W", "W", "W", "W", "W", "W", "W", "W", "W", "W", "W", "W", "W", "W", "W", "W", "W", "W", "W", "W", "W", "W", "W", "W", "W", "W", "W", "W", "W", "W", "W", "W", "W"], "positions_angstrom": [[-10.383, 1.483, 5.5], [-7.416, -1.483, 5.5], [-7.416, 1.483, 5.5], [-7.416, 4.45, 5.5], [-4.45, -1.483, 5.5], [-4.45, 1.483, 5.5], [-4.45, 4.45, 5.5], [-1.483, 1.483, 5.5], [-10.383, -1.483, 5.5], [-7.416, -4.45, 5.5], [-11.866, -0.0, 5.54], [-8.899, -2.967, 5.54], [-8.899, -0.0, 5.54], [-8.899, 2.966, 5.54], [-5.933, -2.967, 5.54], [-5.933, -0.0, 5.54], [-5.933, 2.966, 5.54], [-2.966, -0.0, 5.54], [-2.966, 2.966, 5.54], [-5.933, 5.933, 5.54], [-11.866, 0.0, 7.622], [-8.899, -2.966, 7.622], [-8.899, -0.0, 7.622], [-8.899, 2.966, 7.622], [-5.933, -2.966, 7.622], [-5.933, 0.0, 7.622], [-5.933, 2.966, 7.622], [-2.966, 0.0, 7.622], [-2.966, 2.966, 7.622], [0.0, 0.0, 7.622], [-10.383, 1.483, 7.622], [-7.416, -1.483, 7.622], [-7.416, 1.483, 7.622], [-7.416, 4.45, 7.622], [-4.45, -1.483, 7.622], [-4.45, 1.483, 7.622], [-4.45, 4.45, 7.622], [-1.483, 1.483, 7.622], [-10.383, -1.483, 7.622], [-7.416, -4.45, 7.622], [-10.355, 1.464, 9.759], [-7.41, -1.43, 9.788], [-7.42, 1.431, 9.789], [-7.43, 4.442, 9.712], [-4.476, -1.462, 9.76], [-4.476, 1.452, 9.73], [-4.448, 4.456, 9.694], [-1.484, 1.477, 9.694], [-10.355, -1.451, 9.729], [-7.401, -4.442, 9.712], [-11.873, -0.008, 9.735], [-8.908, -2.975, 9.733], [-8.903, -0.006, 9.68], [-8.896, 2.968, 9.749], [-5.936, -2.967, 9.748], [-5.927, 0.006, 9.681], [-5.924, 2.975, 9.734], [-2.959, 0.008, 9.736], [-2.967, 2.966, 9.712], [0.0, -0.001, 9.723], [-11.876, -0.015, 11.829], [-8.912, -2.983, 11.75], [-8.921, -0.056, 12.241], [-8.892, 2.959, 11.798], [-5.937, -2.957, 11.797], [-5.896, 0.058, 12.244], [-5.918, 2.985, 11.751], [-2.947, 0.016, 11.832], [-2.964, 2.968, 11.708], [0.003, 0.001, 11.795], [-10.385, 1.498, 11.904], [-7.461, -1.554, 11.938], [-7.371, 1.551, 11.94], [-7.436, 4.455, 11.864], [-4.444, -1.498, 11.907], [-4.374, 1.531, 11.895], [-4.479, 4.444, 11.858], [-1.45, 1.488, 11.856], [-10.454, -1.529, 11.892], [-7.391, -4.456, 11.862], [-6.479, 4.693, 14.824], [-8.58, 6.654, 14.72], [-9.721, 4.182, 14.857], [-10.998, 1.758, 14.861], [-10.485, 8.644, 14.798], [-11.745, 6.143, 14.423], [-12.955, 3.695, 14.832], [-14.244, 1.247, 14.828], [-13.697, 8.177, 14.834], [-14.921, 5.734, 14.425], [-16.169, 3.229, 14.798], [-18.082, 5.22, 14.718], [-4.916, 4.944, 16.917], [-6.912, 6.927, 16.917], [-8.128, 4.464, 16.932], [-9.366, 1.94, 16.916], [-8.88, 8.904, 16.898], [-10.107, 6.431, 16.893], [-11.361, 4.002, 16.915], [-12.602, 1.477, 16.933], [-12.078, 8.366, 16.897], [-13.33, 5.936, 16.866], [-14.581, 3.509, 16.897], [-16.554, 5.441, 16.894], [-6.534, 4.702, 19.12], [-8.512, 6.68, 19.12], [-9.748, 4.208, 19.12], [-10.984, 1.736, 19.12], [-10.489, 8.657, 19.12], [-11.725, 6.185, 19.12], [-12.961, 3.713, 19.12], [-14.197, 1.241, 19.12], [-13.703, 8.163, 19.12], [-14.939, 5.691, 19.12], [-16.175, 3.219, 19.12], [-18.152, 5.196, 19.12], [-4.927, 4.949, 21.355], [-6.905, 6.927, 21.355], [-8.141, 4.455, 21.355], [-9.377, 1.983, 21.355], [-8.882, 8.905, 21.355], [-10.118, 6.432, 21.355], [-11.354, 3.96, 21.355], [-12.59, 1.488, 21.355], [-12.096, 8.41, 21.355], [-13.332, 5.938, 21.355], [-14.568, 3.466, 21.355], [-16.546, 5.444, 21.355]]}, "structure_relaxed_by_DFT": {"cell_angstrom": [[-5.933, 5.933, 0.0], [-8.899, -5.933, 0.0], [0.0, 0.0, 26.855]], "elements": ["O", "O", "O", "O", "O", "O", "O", "O", "O", "O", "Mg", "Mg", "Mg", "Mg", "Mg", "Mg", "Mg", "Mg", "Mg", "Mg", "O", "O", "O", "O", "O", "O", "O", "O", "O", "O", "Mg", "Mg", "Mg", "Mg", "Mg", "Mg", "Mg", "Mg", "Mg", "Mg", "O", "O", "O", "O", "O", "O", "O", "O", "O", "O", "Mg", "Mg", "Mg", "Mg", "Mg", "Mg", "Mg", "Mg", "Mg", "Mg", "O", "O", "O", "O", "O", "O", "O", "O", "O", "O", "Mg", "Mg", "Mg", "Mg", "Mg", "Mg", "Mg", "Mg", "Mg", "Mg", "W", "W", "W", "W", "W", "W", "W", "W", "W", "W", "W", "W", "W", "W", "W", "W", "W", "W", "W", "W", "W", "W", "W", "W", "W", "W", "W", "W", "W", "W", "W", "W", "W", "W", "W", "W", "W", "W", "W", "W", "W", "W", "W", "W", "W", "W", "W", "W"], "positions_angstrom": [[-10.383, 1.483, 5.5], [-7.416, -1.483, 5.5], [-7.416, 1.483, 5.5], [-7.416, 4.45, 5.5], [-4.45, -1.483, 5.5], [-4.45, 1.483, 5.5], [-4.45, 4.45, 5.5], [-1.483, 1.483, 5.5], [-10.383, -1.483, 5.5], [-7.416, -4.45, 5.5], [-11.866, -0.0, 5.54], [-8.899, -2.967, 5.54], [-8.899, -0.0, 5.54], [-8.899, 2.966, 5.54], [-5.933, -2.967, 5.54], [-5.933, -0.0, 5.54], [-5.933, 2.966, 5.54], [-2.966, -0.0, 5.54], [-2.966, 2.966, 5.54], [-5.933, 5.933, 5.54], [-11.866, 0.0, 7.622], [-8.899, -2.966, 7.622], [-8.899, 0.0, 7.622], [-8.899, 2.966, 7.622], [-5.933, -2.966, 7.622], [-5.933, 0.0, 7.622], [-5.933, 2.966, 7.622], [-2.966, 0.0, 7.622], [-2.966, 2.966, 7.622], [0.0, 0.0, 7.622], [-10.383, 1.483, 7.622], [-7.416, -1.483, 7.622], [-7.416, 1.483, 7.622], [-7.416, 4.45, 7.622], [-4.45, -1.483, 7.622], [-4.45, 1.483, 7.622], [-4.45, 4.45, 7.622], [-1.483, 1.483, 7.622], [-10.383, -1.483, 7.622], [-7.416, -4.45, 7.622], [-10.363, 1.466, 9.759], [-7.41, -1.442, 9.776], [-7.422, 1.442, 9.775], [-7.43, 4.445, 9.713], [-4.469, -1.466, 9.758], [-4.47, 1.454, 9.725], [-4.451, 4.456, 9.694], [-1.481, 1.478, 9.694], [-10.361, -1.454, 9.726], [-7.401, -4.445, 9.715], [-11.873, -0.01, 9.722], [-8.905, -2.971, 9.72], [-8.903, -0.006, 9.698], [-8.898, 2.968, 9.737], [-5.934, -2.968, 9.737], [-5.928, 0.006, 9.697], [-5.927, 2.972, 9.719], [-2.958, 0.009, 9.722], [-2.966, 2.967, 9.702], [0.0, -0.0, 9.71], [-11.889, -0.032, 11.848], [-8.914, -2.976, 11.764], [-8.92, -0.037, 12.12], [-8.892, 2.966, 11.815], [-5.94, -2.965, 11.816], [-5.904, 0.039, 12.122], [-5.919, 2.976, 11.761], [-2.939, 0.032, 11.843], [-2.967, 2.967, 11.716], [0.001, -0.001, 11.804], [-10.374, 1.484, 11.865], [-7.449, -1.516, 11.885], [-7.381, 1.516, 11.884], [-7.437, 4.454, 11.818], [-4.456, -1.484, 11.864], [-4.393, 1.515, 11.842], [-4.479, 4.438, 11.813], [-1.453, 1.494, 11.812], [-10.437, -1.515, 11.844], [-7.394, -4.454, 11.818], [-6.492, 4.707, 14.724], [-8.566, 6.647, 14.608], [-9.725, 4.189, 14.761], [-11.01, 1.751, 14.764], [-10.483, 8.653, 14.685], [-11.751, 6.149, 14.41], [-12.964, 3.701, 14.734], [-14.242, 1.234, 14.729], [-13.703, 8.172, 14.736], [-14.923, 5.725, 14.41], [-16.182, 3.221, 14.684], [-18.104, 5.227, 14.603], [-4.911, 4.953, 16.809], [-6.924, 6.92, 16.81], [-8.129, 4.466, 16.827], [-9.369, 1.951, 16.812], [-8.884, 8.904, 16.78], [-10.126, 6.428, 16.782], [-11.365, 3.99, 16.811], [-12.604, 1.475, 16.827], [-12.08, 8.38, 16.788], [-13.333, 5.937, 16.769], [-14.587, 3.494, 16.788], [-16.541, 5.445, 16.781], [-6.535, 4.701, 19.01], [-8.512, 6.678, 19.01], [-9.748, 4.206, 19.01], [-10.984, 1.734, 19.01], [-10.49, 8.656, 19.01], [-11.726, 6.184, 19.01], [-12.962, 3.712, 19.01], [-14.198, 1.24, 19.01], [-13.704, 8.162, 19.01], [-14.94, 5.69, 19.01], [-16.176, 3.218, 19.01], [-18.153, 5.195, 19.01], [-4.928, 4.948, 21.246], [-6.906, 6.926, 21.246], [-8.142, 4.454, 21.246], [-9.378, 1.982, 21.246], [-8.883, 8.903, 21.246], [-10.119, 6.431, 21.246], [-11.355, 3.959, 21.246], [-12.591, 1.487, 21.246], [-12.097, 8.409, 21.246], [-13.333, 5.937, 21.246], [-14.569, 3.465, 21.246], [-16.547, 5.442, 21.246]]}, "notes_on_the_results": {"warnings": ["The ceramic's highest atom, from which the height is taken, is one O that stands 0.28 Å higher than the top of the bare face. It needn't have risen alone."]}, "run_times": ["search of a film's placings with PET-MAD (128 atoms): 110 s on 16 vCPUs (AMD EPYC).", "r²SCAN+rVV10 relaxation of a slab, 5 runs (48 to 128 atoms): 29 to 224 s each on 16 vCPUs (AMD EPYC).", "r²SCAN+rVV10 levels of a slab (128 atoms): 67 s on 16 vCPUs (AMD EPYC)."]}